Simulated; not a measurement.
{"material": "amorphous Si₀.₉B₀.₁O₁.₄₂N₀.₃₅ on GaN", "family": "amorphous insulators on GaN and silicon carbide", "design": {"channel": "GaN", "host": "Si", "guest": "B", "share": 0.1, "nitrogen": 0.2}, "what": "one cell of amorphous Si₀.₉B₀.₁O₁.₄₂N₀.₃₅", "formula": "B4N16O60Si39", "method": "Quenched from the melt with the learned potential PET-MAD, which also gave the vibrations, and relaxed with its cell in r²SCAN (our DFT code). The gap with vibrations is from one snapshot, so its difference from the gap at rest is noisy. A gap is at Γ. It passes over one filled level for every 20 anions, and up to as many empty ones that are spread over fewer than ten atoms. The optical permittivity is from r²SCAN in VASP.", "check_against_measurements": {"summary": "Barriers for holes were compared with 18 photoemission values from three groups, mostly of simple oxides on GaN. A change of insulator within one group's values was 0.63 eV off, against 1.03 eV for predicting no change, but among the metal oxides alone it was hardly better than predicting no change. Barriers for electrons failed the same check (1.6 eV off, no better than no change), and oxynitrides, the interface's own dipole and the other properties are unchecked.", "properties": {"barrier for holes": {"bar": "missed, with an error in a change of 0.63 eV, where 0.5 was allowed and predicting no change gives 1.03", "least_change_taken_as_resolved": "0.65 eV"}}, "failed": {"barrier for electrons": "an error in a change of 1.63 eV, against a bar of 0.50 and 1.60 for predicting no change"}}, "known_limit": "Against 12 measured cases on GaN and SiC, ten of this method's conduction edges were within about 0.8 eV, as often high as low. MgO's was about 3 eV too low, and that of an oxide of Al and Ti 1.5 eV too high. So a change in the barrier for electrons between insulators was no better than predicting none.", "caveats": ["By our own rule, a cell is partly crystallised if its cations' strongest Bragg peak is over half a perfect crystal's. Glassy ones have 0.15 to 0.4 of it, and some lie between.", "The hybrid's gaps of these glasses can miss those of real films by about 2 eV either way. Silica's is 9.9 eV against a measured 8.9 (Afanas'ev and Stesmans, 2000), and MgO's barriers on GaN are 2.3 eV for holes and 0.1 for electrons, against a measured 1.2 and 2.8 (Supardan and colleagues, 2019)."], "quench_ps": 13.8, "partly_crystallised": false, "density_g_cm3": 2.16, "optical_permittivity_zz": 2.3, "gap_ev": {"r2scan": 5.01, "hse06": 5.924, "dielectric_dependent_pbe0": 8.379, "dielectric_dependent_pbe0_with_vibrations": 8.461}, "cations": {"B": {"anions_around": 2.75, "median_bond_angstrom": 1.368}, "Si": {"anions_around": 4.0, "median_bond_angstrom": 1.641}}, "largest_force_left_ev_angstrom": 0.063, "structure_from_learned_potential": {"lattice_angstrom": [[12.153, 0.0, 0.0], [0.0, 12.153, 0.0], [0.0, 0.0, 12.153]], "sites_fractional": [["O", 0.1423, 0.6013, 0.9698], ["O", 0.923, 0.6684, 0.2274], ["O", 0.0544, 0.4062, 0.9725], ["O", 0.8399, 0.3772, 0.7726], ["Si", 0.963, 0.2852, 0.5669], ["O", 0.1936, 0.2521, 0.0514], ["Si", 0.2105, 0.392, 0.5634], ["O", 0.2583, 0.3967, 0.8966], ["B", 0.7378, 0.3987, 0.8145], ["N", 0.413, 0.7688, 0.873], ["O", 0.5193, 0.3566, 0.5591], ["O", 0.6285, 0.8772, 0.9331], ["Si", 0.4714, 0.6442, 0.8542], ["N", 0.9039, 0.7682, 0.6483], ["Si", 0.6778, 0.817, 0.3789], ["O", 0.5268, 0.9573, 0.7738], ["Si", 0.9569, 0.5081, 0.4851], ["Si", 0.1914, 0.9898, 0.7353], ["Si", 0.4409, 0.0296, 0.6718], ["Si", 0.8184, 0.706, 0.556], ["Si", 0.1093, 0.5536, 0.6886], ["O", 0.9118, 0.2673, 0.291], ["Si", 0.3189, 0.4449, 0.7873], ["Si", 0.8885, 0.1586, 0.3652], ["O", 0.0191, 0.8611, 0.2677], ["Si", 0.2593, 0.0632, 0.3418], ["Si", 0.6454, 0.0865, 0.0387], ["O", 0.6501, 0.7482, 0.1053], ["B", 0.3341, 0.41, 0.3966], ["O", 0.9295, 0.6079, 0.952], ["O", 0.1104, 0.3158, 0.2344], ["Si", 0.6376, 0.1664, 0.3454], ["O", 0.5599, 0.5738, 0.1873], ["N", 0.0274, 0.7767, 0.0544], ["O", 0.8928, 0.1997, 0.4925], ["O", 0.224, 0.1097, 0.4627], ["Si", 0.4771, 0.2141, 0.1392], ["Si", 0.432, 0.2845, 0.6364], ["N", 0.1752, 0.1222, 0.6818], ["O", 0.692, 0.4981, 0.7989], ["O", 0.2466, 0.7842, 0.0242], ["O", 0.6448, 0.6966, 0.3378], ["Si", 0.7009, 0.8535, 0.0429], ["Si", 0.2011, 0.191, 0.5645], ["N", 0.6984, 0.978, 0.1126], ["O", 0.9036, 0.4045, 0.5495], ["O", 0.9841, 0.067, 0.3614], ["N", 0.9761, 0.4781, 0.3511], ["O", 0.0764, 0.1037, 0.1647], ["O", 0.0367, 0.511, 0.7917], ["O", 0.4556, 0.9604, 0.5589], ["Si", 0.1606, 0.2048, 0.1733], ["Si", 0.0326, 0.7906, 0.7057], ["O", 0.9367, 0.4465, 0.1623], ["O", 0.9076, 0.9996, 0.1831], ["O", 0.3892, 0.938, 0.9694], ["O", 0.598, 0.4969, 0.3971], ["O", 0.4395, 0.7483, 0.1031], ["N", 0.4679, 0.1583, 0.6678], ["O", 0.2461, 0.4523, 0.4429], ["Si", 0.7846, 0.9943, 0.2279], ["Si", 0.9286, 0.7442, 0.9656], ["O", 0.7284, 0.6278, 0.6195], ["N", 0.7634, 0.1067, 0.3175], ["Si", 0.5462, 0.6662, 0.092], ["O", 0.5622, 0.8817, 0.3924], ["B", 0.886, 0.2735, 0.7764], ["O", 0.5153, 0.1175, 0.0503], ["O", 0.9505, 0.7983, 0.8387], ["N", 0.1026, 0.2973, 0.5434], ["O", 0.3804, 0.0056, 0.3566], ["O", 0.5658, 0.174, 0.2336], ["O", 0.0658, 0.5339, 0.562], ["N", 0.759, 0.9257, 0.7509], ["O", 0.8211, 0.8087, 0.0063], ["O", 0.1217, 0.2472, 0.8413], ["Si", 0.0214, 0.7536, 0.1962], ["Si", 0.6405, 0.5722, 0.2966], ["Si", 0.5454, 0.3768, 0.4288], ["Si", 0.489, 0.9853, 0.4327], ["N", 0.2255, 0.4746, 0.68], ["O", 0.7249, 0.1982, 0.0489], ["Si", 0.1479, 0.7046, 0.0546], ["Si", 0.4123, 0.9052, 0.8387], ["O", 0.7502, 0.7983, 0.4897], ["Si", 0.3736, 0.808, 0.0043], ["O", 0.5675, 0.0923, 0.4306], ["Si", 0.1577, 0.323, 0.9447], ["O", 0.6427, 0.2897, 0.3948], ["N", 0.4249, 0.3716, 0.358], ["O", 0.8624, 0.2043, 0.8618], ["Si", 0.6864, 0.6183, 0.745], ["Si", 0.0366, 0.5296, 0.9243], ["O", 0.5579, 0.6515, 0.7537], ["Si", 0.7394, 0.2052, 0.9141], ["O", 0.6822, 0.3191, 0.8709], ["N", 0.6695, 0.0846, 0.897], ["O", 0.9474, 0.2394, 0.6914], ["O", 0.7627, 0.532, 0.2618], ["O", 0.1395, 0.6821, 0.1878], ["O", 0.1674, 0.9811, 0.2986], ["O", 0.8851, 0.6204, 0.4787], ["Si", 0.0343, 0.0012, 0.2524], ["O", 0.1131, 0.684, 0.708], ["O", 0.2655, 0.1646, 0.2496], ["O", 0.1574, 0.0526, 0.8548], ["Si", 0.6587, 0.9634, 0.831], ["N", 0.3327, 0.9646, 0.7421], ["Si", 0.8273, 0.8122, 0.7609], ["B", 0.1483, 0.1487, 0.7959], ["O", 0.375, 0.5582, 0.8276], ["O", 0.4145, 0.3643, 0.7451], ["O", 0.5339, 0.611, 0.9702], ["Si", 0.9916, 0.3678, 0.2601], ["O", 0.7573, 0.8811, 0.2949], ["N", 0.1072, 0.8972, 0.6895], ["N", 0.3038, 0.2878, 0.5754], ["O", 0.7612, 0.7052, 0.8127], ["Si", 0.8945, 0.5411, 0.2503]]}, "structure_after_r2scan": {"lattice_angstrom": [[11.836, 0.062, -0.041], [0.062, 12.055, 0.041], [-0.041, 0.041, 12.517]], "sites_fractional": [["O", 0.1491, 0.6112, 0.9605], ["O", 0.9301, 0.6709, 0.2354], ["O", 0.0523, 0.4184, 0.965], ["O", 0.8332, 0.3767, 0.7665], ["Si", 0.949, 0.2801, 0.5637], ["O", 0.1878, 0.2597, 0.04], ["Si", 0.2011, 0.3955, 0.5618], ["O", 0.2571, 0.3841, 0.8787], ["B", 0.7312, 0.4042, 0.8102], ["N", 0.4049, 0.7712, 0.8785], ["O", 0.5161, 0.354, 0.5445], ["O", 0.6237, 0.8814, 0.9366], ["Si", 0.4679, 0.6467, 0.8561], ["N", 0.9019, 0.7732, 0.6501], ["Si", 0.6883, 0.812, 0.3736], ["O", 0.5249, 0.9603, 0.7821], ["Si", 0.9558, 0.5019, 0.4852], ["Si", 0.1848, 0.9944, 0.7404], ["Si", 0.4439, 0.0275, 0.6799], ["Si", 0.8206, 0.7083, 0.5582], ["Si", 0.1126, 0.5565, 0.6846], ["O", 0.9229, 0.2651, 0.2853], ["Si", 0.3243, 0.4419, 0.7791], ["Si", 0.8901, 0.159, 0.3584], ["O", 0.0398, 0.8646, 0.2566], ["Si", 0.2576, 0.024, 0.4006], ["Si", 0.6406, 0.0957, 0.0405], ["O", 0.6626, 0.7467, 0.1002], ["B", 0.3248, 0.4048, 0.3933], ["O", 0.9282, 0.6173, 0.9474], ["O", 0.1308, 0.3073, 0.2373], ["Si", 0.6345, 0.1534, 0.3571], ["O", 0.566, 0.574, 0.1802], ["N", 0.0275, 0.7776, 0.0549], ["O", 0.8859, 0.1965, 0.4819], ["O", 0.2136, 0.0925, 0.4966], ["Si", 0.4424, 0.156, 0.1768], ["Si", 0.4331, 0.2835, 0.628], ["N", 0.1684, 0.1311, 0.6979], ["O", 0.6868, 0.5055, 0.7923], ["O", 0.2473, 0.7958, 0.0339], ["O", 0.6537, 0.6924, 0.3321], ["Si", 0.7016, 0.8587, 0.0406], ["Si", 0.1935, 0.1943, 0.5831], ["N", 0.693, 0.9838, 0.1118], ["O", 0.8905, 0.4017, 0.5437], ["O", 0.9899, 0.0664, 0.3541], ["N", 0.9848, 0.4739, 0.3556], ["O", 0.1001, 0.0986, 0.1646], ["O", 0.0377, 0.5248, 0.7877], ["O", 0.4748, 0.9425, 0.5812], ["Si", 0.1746, 0.208, 0.1573], ["Si", 0.0355, 0.7964, 0.699], ["O", 0.9584, 0.4492, 0.1683], ["O", 0.9116, 0.005, 0.18], ["O", 0.3922, 0.9451, 0.9705], ["O", 0.5925, 0.4918, 0.3825], ["O", 0.4482, 0.7553, 0.1012], ["N", 0.4689, 0.1553, 0.6582], ["O", 0.2395, 0.4515, 0.4423], ["Si", 0.7845, 0.9957, 0.2224], ["Si", 0.9316, 0.7543, 0.9603], ["O", 0.7207, 0.6402, 0.6192], ["N", 0.7613, 0.1076, 0.309], ["Si", 0.5538, 0.6673, 0.0868], ["O", 0.5692, 0.8739, 0.3987], ["B", 0.8736, 0.269, 0.769], ["O", 0.5053, 0.1328, 0.0689], ["O", 0.9566, 0.8029, 0.8354], ["N", 0.0928, 0.2946, 0.5474], ["O", 0.3875, 0.9954, 0.3958], ["O", 0.5271, 0.1376, 0.2707], ["O", 0.0683, 0.5191, 0.5635], ["N", 0.7604, 0.936, 0.7607], ["O", 0.8251, 0.8262, 0.998], ["O", 0.0922, 0.2443, 0.8494], ["Si", 0.0281, 0.7525, 0.1914], ["Si", 0.6448, 0.5681, 0.2892], ["Si", 0.5365, 0.3735, 0.4173], ["Si", 0.5085, 0.9727, 0.4615], ["N", 0.2295, 0.4751, 0.676], ["O", 0.7186, 0.2084, 0.047], ["Si", 0.1522, 0.7062, 0.0518], ["Si", 0.4079, 0.9082, 0.8432], ["O", 0.7634, 0.8, 0.4804], ["Si", 0.376, 0.8141, 0.0065], ["O", 0.5883, 0.0798, 0.4551], ["Si", 0.1487, 0.3272, 0.9334], ["O", 0.6338, 0.2829, 0.3814], ["N", 0.413, 0.3612, 0.3482], ["O", 0.8511, 0.2023, 0.8557], ["Si", 0.6817, 0.6279, 0.7423], ["Si", 0.0383, 0.542, 0.9164], ["O", 0.5508, 0.6637, 0.7554], ["Si", 0.7298, 0.213, 0.9141], ["O", 0.6737, 0.3292, 0.8719], ["N", 0.6541, 0.0924, 0.9042], ["O", 0.9255, 0.2291, 0.6816], ["O", 0.7709, 0.5249, 0.2599], ["O", 0.1458, 0.6752, 0.18], ["O", 0.1832, 0.9894, 0.3065], ["O", 0.8879, 0.6184, 0.4858], ["Si", 0.0394, 0.0036, 0.247], ["O", 0.1184, 0.6887, 0.6891], ["O", 0.3122, 0.1752, 0.1904], ["O", 0.1411, 0.0473, 0.8585], ["Si", 0.6569, 0.9689, 0.8385], ["N", 0.3292, 0.969, 0.7472], ["Si", 0.8282, 0.8189, 0.7617], ["B", 0.1304, 0.1479, 0.8058], ["O", 0.3761, 0.5534, 0.8301], ["O", 0.4241, 0.3655, 0.7333], ["O", 0.5358, 0.6141, 0.9687], ["Si", 0.0078, 0.3661, 0.2639], ["O", 0.7603, 0.8803, 0.2867], ["N", 0.1038, 0.9073, 0.6806], ["N", 0.2987, 0.288, 0.5733], ["O", 0.7604, 0.7113, 0.8101], ["Si", 0.906, 0.5402, 0.2535]]}, "run_times": ["r²SCAN and HSE06 on the channel's crystal in our DFT code (4 atoms): 11 s on 16 vCPUs (Intel Xeon).", "melt, quench and vibrations of the glass with PET-MAD, 6 runs (119 atoms): 2,211 to 2,917 s each on 4 vCPUs (AMD EPYC).", "r²SCAN relaxation of the glass in our DFT code, 6 runs (119 atoms): 170 to 788 s each on 16 vCPUs (Intel Xeon).", "levels of the glass in our DFT code, once with HSE06 and twice with dielectric-dependent PBE0, 6 runs (119 atoms): 222 to 330 s each on 16 vCPUs (AMD EPYC, Intel Xeon).", "melt and quench of the insulator on the channel with PET-MAD, 10 runs (312 atoms): 1,081 to 2,598 s each on 16 vCPUs (AMD EPYC, Intel Xeon).", "r²SCAN relaxation of the stack in our DFT code, 10 runs (402 atoms): 479 to 1,534 s each on 16 vCPUs (AMD EPYC, Intel Xeon)."]}